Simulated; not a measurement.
{"material": "amorphous Ta₃₉Ti₃₃Zr₂₈ oxide", "family": "optical oxide films and glasses", "design": {"base": "Ta", "second": "Ti", "second_percent": 33, "third": "Zr", "third_percent": 28, "fourth": null, "fourth_percent": 0}, "nominal_atomic_percent": {"O": 68.7, "Ta": 12.21, "Ti": 10.33, "Zr": 8.76}, "method": "The learned potential PET-MAD-S 1.6 cooled 6 melts of about 98 atoms (starting temperature 4100 to 4400 K) at 90 to 98 K/ps, with its pressure corrected to DFT's, to 45% of their starting temperature, and then to 300 K in a few ps. r²SCAN+rVV10 then relaxed each glass's atoms and volume at 0 K. Springs kept the hot anions from pairing. So fast a quench leaves more disorder than a real glass has, and the composition may really crystallise or unmix. VASP then calculated the cells in r²SCAN+rVV10 at one k-point, without spin. A learned potential proposes how the ions follow a strain or a field, and directions in which it slides are pinned. That can leave one cell's modulus a fifth too high. The moduli are Voigt's averages, an upper bound. Neighbours are counted within 1.32 times the cation's usual distance to its three nearest anions, and their means are over the cations. The mean bond length averages each kind of bond's median. The formation energy is from the elements' crystals and molecules, with no correction. The electrons' responses are plain r²SCAN's. The spectrum is of independent electrons on a finer mesh, with the empty bands raised by HSE06's shift. Tauc's line is fitted where α is 30,000 to 200,000 per cm, and no gap is given where it ends well below the cells' lowest transitions. The index is at 633 nm, from ε∞ in a finite field, with that spectrum's dispersion.", "check_against_measurements": {"summary": "Against measurements on dense films and bulk glasses of oxides and oxynitrides, this method's mean error, and its root-mean-square error in a change, were: density 1% low and 5% (45 cases); Young's modulus 18% low and 21% (29 cases); index 1% high and 3% (34 cases); dielectric constant κ 3% low and 37% (76 cases); Tauc gap 13% low and 23% (31 cases, and 1 with no value). Over amorphous materials of all sorts, they were 1% high and 2% for 50 bond lengths, and 1% high and 13% for 53 coordination numbers. No formation energy or thermal conductivity was compared.", "properties": {"density": {"bar": "met", "least_change_taken_as_resolved": "12%"}, "Young's modulus": {"bar": "missed, with an error in a change of 21% (23% among films), against a bar of 11% and 64% for predicting no change", "least_change_taken_as_resolved": "26%"}, "refractive index": {"bar": "missed, with an error in a change of 4.1% among films, against a bar of 3.5% and 19% for predicting no change", "least_change_taken_as_resolved": "7%"}, "dielectric constant κ": {"bar": "missed, with an error in a change of 37% (45% among films), against a bar of 15% and 90% for predicting no change", "least_change_taken_as_resolved": "57%"}, "Tauc gap": {"bar": "missed, with an error in a change of 23%, against a bar of 9% and 39% for predicting no change", "least_change_taken_as_resolved": "26%"}, "mean bond length": {"bar": "missed, with an error in a change of 2.7% among films, against a bar of 2% and 22% for predicting no change", "least_change_taken_as_resolved": "4%"}, "mean coordination number": {"bar": "missed, with an error in a change of 13% (15% among films), against a bar of 10% and 69% for predicting no change", "least_change_taken_as_resolved": "17%"}}}, "density_g_per_cm3": {"mean": 6.163, "standard_error": 0.075, "cells": 6}, "youngs_modulus_gpa": {"mean": 113.854, "standard_error": 7.937, "cells": 6}, "refractive_index": {"mean": 2.238, "standard_error": 0.018, "cells": 4}, "static_dielectric_constant": {"mean": 22.511, "standard_error": 1.331, "cells": 4}, "tauc_gap_ev": {"mean": 4.291, "standard_error": 0.047, "cells": 4}, "mean_coordination": {"mean": 5.941, "standard_error": 0.055, "cells": 6}, "mean_bond_length_angstrom": {"mean": 2.016, "standard_error": 0.005, "cells": 6}, "formation_energy_ev_per_atom": {"mean": -3.278, "standard_error": 0.006, "cells": 6}, "neighbours": {"O": {"Ta": {"number": 1.039, "median_distance_angstrom": 1.983}, "Ti": {"number": 0.813, "median_distance_angstrom": 1.927}, "Zr": {"number": 0.855, "median_distance_angstrom": 2.14}}, "Ta": {"O": {"number": 5.861, "median_distance_angstrom": 1.983}}, "Ti": {"O": {"number": 5.41, "median_distance_angstrom": 1.927}}, "Zr": {"O": {"number": 6.673, "median_distance_angstrom": 2.14}}}, "spectrum": {"note": "Near and below the gap it includes the defect states that so fast a quench leaves.", "photon_energy_ev": [3.3, 3.8, 4.3, 4.8, 5.3, 5.8, 6.3, 6.8, 7.3], "epsilon_2": [0.0, 0.0, 0.044, 0.687, 2.295, 4.06, 5.126, 5.826, 6.058]}, "notes_on_the_results": {"remarks": ["HSE06's highest filled and lowest empty levels at Γ, which may be a defect's, lie 4.25, 4.18, 4.41, 4.23 eV apart in the cells. It puts the six levels on each side of the gap 1.18 eV further apart, on average, than r²SCAN does.", "Tauc's line is fitted to the cells' mean r²SCAN spectrum of independent electrons, raised by that much, where α is 30,000 to 200,000 cm⁻¹. α first reaches 10,000 cm⁻¹ at 4.45 eV and 100,000 cm⁻¹ at 4.95 eV.", "The cells' own indices are 2.241, 2.281, 2.191, 2.237, and those cells' mean density is 6.170 g/cm³."]}, "run_times": ["melt and quench on the learned potential PET-MAD-S 1.6 (with VASP's single points, to correct its pressure), 6 runs (96 to 99 atoms): 7,359 to 8,006 s each on 4 vCPUs (AMD EPYC).", "r²SCAN+rVV10 relaxation in VASP, 6 runs (96 to 99 atoms): 507 to 3,713 s each on 16 vCPUs (AMD EPYC).", "r²SCAN response to a field in VASP, 4 runs (99 atoms): 1,929 to 2,267 s each on 16 vCPUs (AMD EPYC).", "r²SCAN+rVV10 force constants in VASP, 4 runs (99 atoms): 800 to 965 s each on 16 vCPUs (AMD EPYC).", "r²SCAN+rVV10 elastic constants in VASP, 6 runs (96 to 99 atoms): 901 to 1,432 s each on 16 vCPUs (AMD EPYC).", "HSE06 levels in VASP, 4 runs (99 atoms): 171 to 311 s each on 16 vCPUs (AMD EPYC, Intel Xeon).", "r²SCAN optical spectrum in VASP, 4 runs (99 atoms): 910 to 1,138 s each on 16 vCPUs (AMD EPYC)."]}